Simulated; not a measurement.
{"material": "amorphous Si₄₅N₃₉C₁₆ at 2.666 g/cm³", "family": "covalent amorphous films", "design": {"base": "Si", "second": "C", "second_percent": 16, "third": "N", "third_percent": 39, "fourth": null, "fourth_percent": 0, "packing": 92}, "nominal_atomic_percent": {"C": 16.0, "N": 39.0, "Si": 45.0}, "method": "One cell of this glass, which learned potentials quenched from the melt and DFT then relaxed. One cell's values scatter about the glass's. Springs hindered gas molecules from forming while it was hot, and where there is Si they also hinder any O from bonding to C or H. The density is an input. So fast a quench leaves far more dangling bonds than a real film has, and the composition may really crystallise or unmix. VASP then calculated the cells in r²SCAN+rVV10 at one k-point, without spin. A cell counts as relaxed if no force is over 0.15 eV/Å. A learned potential proposes how the ions follow a strain or a field, and directions in which it slides are pinned. That can leave one cell's modulus a fifth too high. The moduli are Voigt's averages, an upper bound. Neighbours are counted within 0.4 Å of the sum of their covalent radii but not across four-membered rings, and their means are over the atoms other than hydrogen. The mean bond length averages each kind of bond's median, and leaves out bonds to hydrogen. The formation energy is from the elements' crystals and molecules, whose runs had their own cutoff and k-meshes, with no correction. The electrons' responses are plain r²SCAN's. The spectrum is of independent electrons on a finer mesh, with the empty bands raised by HSE06's shift. The index is at 633 nm, from ε∞ in a finite field, with that spectrum's dispersion. A defect's absorption can pull a cell's index below √ε∞.", "check_against_measurements": {"summary": "Against measurements on deposited films, at their measured densities, this method's mean error, and its root-mean-square error in a change, were: Young's modulus 15% high and 31% (9 cases, and 4 with no value); index 31% high and 76% (10 cases, and 7 with no value); dielectric constant κ 4% low and 23% (13 cases, and 1 with no value). Over amorphous materials of all sorts, they were 1% high and 2% for 50 bond lengths, and 1% high and 13% for 53 coordination numbers. The index did no better than predicting no change. No formation energy or thermal conductivity was compared.", "properties": {"Young's modulus": {"bar": "missed, with an error in a change of 31%, against a bar of 22% and 143% for predicting no change", "least_change_taken_as_resolved": "37%"}, "dielectric constant κ": {"bar": "missed, with an error in a change of 23%, against a bar of 15% and 40% for predicting no change", "least_change_taken_as_resolved": "27%"}, "mean bond length": {"bar": "missed, with an error in a change of 2.7% among films, against a bar of 2% and 22% for predicting no change", "least_change_taken_as_resolved": "4%"}, "mean coordination number": {"bar": "missed, with an error in a change of 13% (15% among films), against a bar of 10% and 69% for predicting no change", "least_change_taken_as_resolved": "17%"}}, "failed": {"refractive index": "an error in a change of 76%, against a bar of 3.5% and 18% for predicting no change"}}, "atoms_in_the_cell": {"C": 16, "N": 38, "Si": 44}, "density_g_per_cm3": 2.666, "youngs_modulus_gpa": 238.048, "mean_coordination": 3.592, "mean_bond_length_angstrom": 1.826, "formation_energy_ev_per_atom": -0.605, "pressure_gpa": -13.056, "static_dielectric_constant": 9.428, "refractive_index": 2.347, "bulk_modulus_gpa": 119.604, "shear_modulus_gpa": 101.88, "electronic_dielectric_constant": 4.962, "hse06_gap_between_levels_at_gamma_ev": 1.691, "failures": [], "structure_from_the_learned_potential": {"cubic_cell_side_angstrom": 10.688, "positions_angstrom": {"C": [[7.827, 10.24, 2.023], [4.832, 4.609, 1.304], [3.466, 7.744, 5.196], [0.547, 0.778, 4.451], [1.308, 6.474, 0.029], [3.092, 4.644, 4.449], [10.262, 0.911, 9.556], [10.184, 4.151, 2.368], [4.051, 2.788, 6.379], [8.641, 5.41, 10.427], [10.086, 7.192, 8.36], [1.513, 1.372, 5.343], [0.493, 6.538, 5.821], [8.346, 4.852, 7.246], [9.171, 1.402, 6.748], [2.32, 9.564, 10.636]], "N": [[8.73, 2.323, 0.99], [5.761, 3.41, 4.052], [8.534, 9.71, 7.842], [4.271, 7.218, 10.073], [3.541, 10.439, 6.776], [8.733, 5.258, 4.586], [5.91, 5.217, 9.158], [8.185, 10.261, 5.147], [6.245, 1.797, 2.184], [5.142, 9.982, 1.439], [5.874, 5.686, 5.555], [4.178, 7.874, 2.186], [1.229, 1.364, 1.502], [2.365, 7.951, 8.038], [2.053, 1.802, 8.264], [9.211, 7.902, 0.555], [0.754, 3.415, 10.419], [3.493, 2.325, 3.284], [9.168, 8.021, 3.556], [7.866, 2.812, 8.911], [3.164, 4.267, 9.339], [2.074, 4.404, 1.582], [7.946, 7.501, 6.161], [4.936, 2.577, 9.195], [2.621, 9.867, 2.888], [10.558, 3.722, 7.916], [0.676, 9.931, 7.286], [10.602, 5.54, 2.733], [1.861, 7.021, 3.246], [7.195, 7.524, 9.126], [0.014, 9.922, 1.783], [5.087, 7.797, 7.269], [7.633, 4.331, 2.331], [6.472, 7.356, 1.257], [6.24, 0.857, 7.231], [6.972, 0.777, 10.124], [6.257, 8.289, 4.177], [8.658, 2.106, 3.869]], "Si": [[9.434, 0.914, 4.952], [8.367, 7.987, 7.863], [4.845, 4.288, 5.228], [10.16, 6.78, 10.215], [7.741, 7.098, 0.11], [9.954, 0.033, 7.923], [5.122, 1.763, 3.74], [10.21, 5.493, 7.331], [7.62, 4.74, 8.99], [8.998, 3.096, 7.463], [0.755, 8.07, 7.343], [0.773, 3.028, 1.446], [6.446, 0.271, 1.023], [6.342, 1.699, 8.794], [1.923, 0.515, 6.96], [2.579, 7.938, 9.83], [7.63, 5.757, 5.838], [3.456, 2.85, 8.223], [8.812, 4.128, 1.105], [7.771, 0.151, 6.735], [6.121, 3.689, 2.363], [1.306, 6.082, 1.94], [5.299, 7.356, 5.486], [4.872, 6.701, 1.013], [2.192, 6.288, 4.861], [1.906, 4.69, 10.427], [9.933, 6.467, 4.112], [3.422, 4.01, 2.63], [7.936, 8.589, 4.704], [4.783, 0.993, 6.19], [2.997, 8.272, 3.465], [4.782, 4.169, 10.002], [8.564, 1.591, 10.159], [8.785, 3.853, 3.563], [9.265, 8.999, 1.96], [0.786, 10.684, 0.346], [0.606, 2.487, 8.987], [2.749, 2.701, 4.927], [5.914, 8.638, 2.405], [1.107, 0.154, 2.824], [3.455, 9.57, 1.349], [8.06, 1.374, 2.414], [5.542, 7.003, 8.8], [3.565, 8.609, 6.915]]}}, "structure_relaxed_by_dft": {"cubic_cell_side_angstrom": 10.688, "positions_angstrom": {"C": [[7.807, 10.226, 2.028], [4.829, 4.622, 1.291], [3.458, 7.763, 5.198], [0.512, 0.687, 4.453], [1.321, 6.49, 0.017], [3.119, 4.707, 4.44], [10.271, 0.915, 9.547], [10.203, 4.134, 2.385], [4.046, 2.815, 6.383], [8.658, 5.408, 10.431], [10.083, 7.176, 8.353], [1.508, 1.366, 5.367], [0.487, 6.538, 5.818], [8.345, 4.852, 7.25], [9.17, 1.395, 6.749], [2.331, 9.56, 10.616]], "N": [[8.717, 2.315, 1.0], [5.728, 3.411, 4.041], [8.543, 9.708, 7.831], [4.279, 7.209, 10.08], [3.569, 10.409, 6.821], [8.742, 5.254, 4.601], [5.929, 5.216, 9.174], [8.167, 10.265, 5.138], [6.212, 1.792, 2.183], [5.142, 9.971, 1.404], [5.872, 5.685, 5.547], [4.195, 7.874, 2.183], [1.258, 1.342, 1.496], [2.365, 7.905, 8.032], [2.078, 1.789, 8.277], [9.219, 7.906, 0.547], [0.764, 3.407, 10.43], [3.451, 2.382, 3.292], [9.165, 8.019, 3.553], [7.867, 2.813, 8.917], [3.161, 4.281, 9.335], [2.078, 4.432, 1.582], [7.946, 7.499, 6.165], [4.945, 2.589, 9.191], [2.648, 9.871, 2.865], [10.558, 3.736, 7.925], [0.691, 9.899, 7.311], [10.599, 5.542, 2.726], [1.855, 7.047, 3.229], [7.208, 7.51, 9.122], [0.028, 9.912, 1.764], [5.09, 7.759, 7.27], [7.631, 4.33, 2.33], [6.48, 7.353, 1.246], [6.237, 0.86, 7.231], [6.981, 0.777, 10.12], [6.257, 8.29, 4.172], [8.592, 2.123, 3.897]], "Si": [[9.466, 0.92, 4.939], [8.375, 7.987, 7.863], [4.82, 4.288, 5.237], [10.176, 6.791, 10.21], [7.753, 7.093, 0.11], [9.967, 0.034, 7.907], [5.05, 1.794, 3.731], [10.206, 5.481, 7.319], [7.635, 4.734, 8.995], [9.006, 3.086, 7.453], [0.756, 8.064, 7.339], [0.8, 3.001, 1.451], [6.432, 0.272, 1.006], [6.341, 1.698, 8.792], [1.937, 0.504, 6.925], [2.588, 7.925, 9.818], [7.623, 5.761, 5.842], [3.457, 2.852, 8.215], [8.822, 4.121, 1.111], [7.77, 0.154, 6.72], [6.109, 3.703, 2.358], [1.3, 6.099, 1.925], [5.292, 7.354, 5.475], [4.88, 6.691, 1.019], [2.189, 6.309, 4.851], [1.903, 4.695, 10.438], [9.944, 6.477, 4.113], [3.417, 4.058, 2.662], [7.937, 8.599, 4.704], [4.741, 0.997, 6.225], [3.007, 8.294, 3.463], [4.775, 4.173, 10.006], [8.576, 1.584, 10.159], [8.773, 3.851, 3.579], [9.28, 9.005, 1.953], [0.812, 0.004, 0.346], [0.634, 2.483, 8.986], [2.647, 2.717, 4.958], [5.946, 8.654, 2.399], [1.1, 0.128, 2.868], [3.459, 9.564, 1.335], [8.03, 1.385, 2.439], [5.552, 6.988, 8.812], [3.576, 8.6, 6.934]]}}, "run_times": ["melt and quenches on learned NEPs in LAMMPS, and an anneal on PET-MAD-S 1.6, 6 runs (98 to 102 atoms): 2,297 to 3,117 s each on 4 vCPUs (Intel Xeon).", "r²SCAN+rVV10 relaxation in VASP, 6 runs (98 to 102 atoms): 294 to 4,526 s each on 16 vCPUs (AMD EPYC, Intel Xeon).", "r²SCAN response to a field in VASP, 3 runs (98 to 102 atoms): 658 to 1,142 s each on 16 vCPUs (AMD EPYC, Intel Xeon).", "r²SCAN+rVV10 force constants in VASP, 3 runs (98 to 102 atoms): 510 to 1,043 s each on 16 vCPUs (AMD EPYC).", "r²SCAN+rVV10 elastic constants in VASP, 6 runs (98 to 102 atoms): 610 to 1,065 s each on 16 vCPUs (AMD EPYC, Intel Xeon).", "HSE06 levels in VASP, 4 runs (98 to 102 atoms): 62 to 161 s each on 16 vCPUs (AMD EPYC, Intel Xeon).", "r²SCAN optical spectrum in VASP, 4 runs (98 to 102 atoms): 379 to 655 s each on 16 vCPUs (AMD EPYC, Intel Xeon).", "r²SCAN response to a field in VASP, with no result: 53 s on 16 vCPUs (Intel Xeon)."]}